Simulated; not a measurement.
{"formula": "RbFePuSe3", "space_group": "P2_1/m", "property": "electric field gradients and quadrupole couplings", "method": {"name": "r²SCAN+rVV10", "program": "dft", "known_error": "In our tests on 74 crystals, none a known magnet or with a U, 83 quadrupole couplings lay typically 10% from the measured ones, but small ones can be far off, and in four salts with nearly degenerate d orbitals Fe's Mössbauer splittings were mostly 1.6 to 3 times too large."}, "notes": ["The gradients are for atoms at rest. Vzz is the tensor's principal value of largest size. A coupling is the size of eQVzz/h, for the isotope's tabulated quadrupole moment Q (Stone, IAEA, INDC(NDS)-0833, 2021). A site's number counts its element's sites in the structure's order.", "Spin–orbit coupling is left out, which can move the gradients at and beside Pu. In our tests it moved some heavy elements' by next to nothing, and Bi's in Bi₂Se₃ by over half.", "The gradients are those of the magnetic state, whose order, uneven filling of the orbitals or slight distortion can give a site a gradient or an asymmetry that the structure's symmetry forbids. Where it makes a site's atoms differ, the largest is given. An NQR line leaves out the hyperfine field of that order, which would split it.", "The remaining notes are on the crystal's structure and ground state.", "A partly filled 5f shell has several states in r²SCAN, and a calculation can end in one that is up to 0.1 eV per atom above the lowest, with another gap and another ranking of the magnetic orders.", "r²SCAN puts the filled 5f levels of plutonium too high and the empty ones too low, so the real gap may be much wider than r²SCAN's.", "r²SCAN+rVV10 can choose the wrong magnetic order, or give one to a crystal that really has none.", "r²SCAN puts the magnetic metals Cr, Fe and Co too low in energy beside many of their compounds, so this crystal's energy above the hull may be too high."], "caution": "The crystal's structure or ground state is in some doubt; see the notes after the results.", "values": {"sites": {"Rb": {"Vzz_1e21_V_per_m2": -2.61, "asymmetry": 0.24, "Vzz_axis": "at 37° to its shortest bond (to Se)", "isotope": "87Rb", "quadrupole_coupling_size_MHz": 8.42, "highest_NQR_line_MHz": 4.25}, "Fe": {"Vzz_1e21_V_per_m2": -6.06, "asymmetry": 0.71}, "Pu": {"Vzz_1e21_V_per_m2": null}, "Se1": {"Vzz_1e21_V_per_m2": 6.72, "asymmetry": 0.09}, "Se2": {"Vzz_1e21_V_per_m2": 1.23, "asymmetry": 0.36}, "Se3": {"Vzz_1e21_V_per_m2": -7.39, "asymmetry": 0.19}}}, "structure": {"cell": {"a": 9.486, "b": 4.118, "c": 9.656, "beta": 107.77}, "sites": [["Rb", "2e", 0.197, 0.25, 0.2263], ["Fe", "2e", 0.0684, 0.25, 0.5837], ["Pu", "2e", 0.6669, 0.25, 0.156], ["Se", "2e", 0.1164, 0.25, 0.8451], ["Se", "2e", 0.5446, 0.25, 0.8424], ["Se", "2e", 0.7997, 0.25, 0.4756]], "relaxed_in": "r²SCAN+rVV10", "starting_structure": "a calculated one from the Alexandria database"}, "ground_state": {"method": "r²SCAN+rVV10", "program": "dft", "energy_above_hull_meV_per_atom": 41, "magnetic_order": "antiferromagnetic"}, "notes_on_the_results": {"notes": ["In 10²¹ V/m², Vzz comes out as +15.8 (asymmetry 0.30) at Pu. That isn't given as a value, since the f shell may be partly filled, and this calculation can't be relied on for which of its orbitals are filled.", "The remaining notes are on the crystal's structure and ground state.", "The ground state's moments on plutonium are the spins alone, without the orbital moments that spin–orbit coupling brings. The real moments on plutonium, and their order, may be quite different, or they may vanish.", "The ground state's band edges weren't searched for again with spin–orbit coupling, so its gap with that may be too wide."]}, "run_times": {"this_property": ["r²SCAN+rVV10 single point with electric field gradients (24 atoms, 56 k-points, spin-polarised): 9.3 min on 16 vCPUs (Intel Xeon)."]}}